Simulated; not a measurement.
{"material": "Rh₂Si on BeTe(110)", "family": "semiconductors under one contact", "design": {"semiconductor": "BeTe", "face": "(110)", "contact": "Rh2Si"}, "name": "Rh₂Si on BeTe(110)", "semiconductor": "BeTe", "semiconductor_face": "(110)", "contact": "Rh2Si", "contact_structure": "Co₂Si type", "contact_space_group": "Pnma", "spin": "none, so any magnetic order is left out", "terminating_element": null, "segregated_element": null, "method": "Periodic cells of alternating semiconductor and contact, each with two interfaces and its own orientation of the contact, which takes the strain. The learned potential PET-MAD chose each cell's endings and arrangement. Our DFT code then relaxed all but the semiconductor's middle in r²SCAN (PAW, 480 eV). A barrier joins r²SCAN's Fermi level to the bulk's HSE06 band edges through the electrostatic potential in that middle, with spin–orbit coupling in the valence edge. It and the interface energy are means of the cell's two interfaces. The interface energy is against the bulk semiconductor and the strained contact, whose strain energy is the learned potential's, at the chemical potentials given, which are in the middle of any range that is left free, and against the pure element for any added atoms. That with no reservoir has each cell at the potentials that favour it least, of those that the two crystals allow. A relaxation has settled once its forces are under 0.12 eV/Å and the next step promises under 0.03 eV, or once they are under 0.35 eV/Å and two steps have gained under 0.03 eV.", "check_against_measurements": {"summary": "The calculated electron barriers were compared with 84 published values, for cleanly laid metals and a few silicides on 16 semiconductors, and their difference between two semiconductors under one contact was 0.42 eV off (root mean square), or 0.38 eV without two partly finished cases. Diamond, SiC, GaN and ZnO were then set aside, as their barriers had been 0.6 to 1.2 eV off in separate checks of changing the contact, and on the other eleven it was 0.30 eV off, against 0.58 eV for predicting none, with barriers that were 0.16 eV too low on average, and nearly 0.4 eV on ZnS, ZnTe and CdTe. The difference between two contacts on one III–V crystal was worse than predicting none, and so was that between two nitrides or other such compounds on Si or Ge. On Ge, counting a later comparison, six of the seven contacts that were calculated under 0.35 eV measure 0.49 to 0.60. The ordered alloys, InAs, GaSb, AlSb, AlP, BP, BAs, BeTe, CdSe, the polar faces of CdS, compound contacts on any of these but Si and Ge, hole barriers, interface energies and the effect of changing the face are unchecked.", "properties": {"electron barrier": {"bar": "missed, with an error in a change of 0.42 eV, against a bar of 0.40 and 1.50 for predicting no change, once two partly finished cases are counted", "least_change_taken_as_resolved": "0.45 eV"}}, "failed": {"a barrier's change between two contacts on one III–V crystal": "an error in a change of 0.22 eV, against a bar of 0.40 and 0.17 for predicting no change", "a barrier's change between two nitrides or other such compounds on Si or Ge": "an error in a change of 0.36 eV, against a bar of 0.40 and 0.26 for predicting no change"}}, "notes": ["every interface is clean and at 0 K; the search lets the outer 3 to 4 Å of each crystal mix, which for a reactive metal can take up most or all of the contact, as that may be only 11 Å thick", "the search is short and can miss the lowest arrangement, and the barriers have no image lowering or band bending", "the k-mesh is shifted to leave out the zone's centre, so states at a band's very edge aren't sampled; a negative barrier means that the Fermi level lies in the band, and its size is rough", "VASP supplied the band edges' small steps from the k-mesh to the true extrema, and the spin–orbit shift"], "caution": "Some of these results are doubtful; see the notes after them.", "electron_barrier_eV": 1.92, "hole_barrier_eV": 0.49, "hse06_band_gap_eV": 2.41, "interface_energy_J_per_m2": 1.07, "interface_energy_with_no_reservoir_J_per_m2": 1.13, "values_are": "means over the cells", "cells_without_a_result": 0, "barrier_standard_error_eV": 0.21, "barrier_standard_error_is": "from these cells' scatter", "chemical_potentials_against_the_elements_eV": {"Be": -0.47, "Te": -0.47, "Rh": -0.56, "Si": -1.12}, "cells": [{"contact_face": "(001)", "contact_strains_percent": [3.7, 2.1], "area_angstrom2": 45.3, "formula": "Be26Rh32Si16Te26", "electron_barrier_eV": 2.27, "hole_barrier_eV": 0.14, "interface_energy_J_per_m2": 0.81, "rough_electron_barriers_at_the_semiconductors_upper_and_lower_faces_from_the_field_in_its_middle_eV": [2.35, 2.19], "k_mesh": [4, 4, 1], "largest_force_eV_per_angstrom": 0.054, "relaxation_settled": true, "thickest_mixed_layer_angstrom": 0.0, "contact_atoms": 48, "contact_atoms_over_3.6_angstrom_from_the_semiconductors": 32, "structure_from_the_learned_potential": {"lattice_angstrom": [[4.002, 5.66, 0.0], [-4.002, 5.66, 0.0], [-2.024, 2.746, 40.997]], "species": ["Rh", "Rh", "Si", "Si", "Rh", "Rh", "Rh", "Rh", "Si", "Si", "Rh", "Rh", "Be", "Be", "Te", "Te", "Te", "Te", "Be", "Be", "Be", "Be", "Te", "Te", "Te", "Te", "Be", "Be", "Te", "Te", "Be", "Be", "Te", "Te", "Be", "Be", "Te", "Te", "Be", "Be", "Te", "Te", "Be", "Be", "Te", "Te", "Be", "Be", "Te", "Te", "Be", "Be", "Te", "Te", "Be", "Be", "Be", "Be", "Te", "Te", "Te", "Te", "Be", "Be", "Rh", "Rh", "Si", "Si", "Rh", "Rh", "Rh", "Rh", "Si", "Si", "Rh", "Rh", "Rh", "Rh", "Si", "Si", "Rh", "Rh", "Rh", "Rh", "Si", "Si", "Rh", "Rh", "Rh", "Rh", "Si", "Si", "Rh", "Rh", "Rh", "Rh", "Si", "Si", "Rh", "Rh"], "cartesian_positions_angstrom": [[-1.99, 7.984, -16.511], [2.012, 7.984, -16.511], [-1.989, 4.658, -16.211], [2.013, 4.658, -16.211], [0.009, 6.068, -15.7], [0.009, 0.408, -15.7], [0.003, 8.601, -14.393], [0.003, 2.941, -14.393], [-1.998, 7.413, -14.288], [2.005, 7.413, -14.288], [2.01, 5.164, -13.851], [-1.993, 5.164, -13.85], [0.005, 6.486, -13.492], [0.005, 0.825, -13.492], [0.008, 4.411, -12.226], [0.007, 10.071, -12.226], [2.006, 7.177, -10.113], [-1.996, 7.177, -10.113], [0.005, 5.891, -9.752], [0.004, 0.231, -9.752], [2.002, 8.474, -8.04], [-2.0, 8.474, -8.04], [0.002, 9.896, -7.999], [0.002, 4.236, -7.999], [-2.001, 7.075, -6.004], [2.001, 7.075, -6.004], [-4.002, 5.66, -6.004], [0.0, 5.66, -6.004], [0.0, 9.905, -4.002], [0.0, 4.245, -4.002], [-2.001, 8.49, -4.002], [-2.001, 2.83, -4.002], [-2.001, 7.075, -2.001], [2.001, 7.075, -2.001], [0.0, 0.0, -2.001], [0.0, 5.66, -2.001], [0.0, 9.905, 0.0], [0.0, 4.245, 0.0], [2.001, 2.83, 0.0], [-2.001, 2.83, 0.0], [-2.001, 7.075, 2.001], [2.001, 7.075, 2.001], [-4.002, 5.66, 2.001], [0.0, 5.66, 2.001], [0.0, 9.905, 4.002], [0.0, 4.245, 4.002], [2.001, 2.83, 4.002], [-2.001, 2.83, 4.002], [-2.001, 7.075, 6.004], [2.001, 7.075, 6.004], [-4.002, 5.66, 6.004], [0.0, 5.66, 6.004], [-0.002, 9.902, 8.001], [-0.002, 4.241, 8.0], [-2.004, 8.476, 8.039], [1.998, 8.477, 8.038], [-0.004, 5.851, 9.82], [-0.005, 0.191, 9.82], [-2.005, 7.175, 10.097], [1.997, 7.175, 10.096], [-0.007, 4.62, 12.148], [-0.007, 10.281, 12.148], [-0.005, 8.196, 13.377], [-0.005, 2.536, 13.377], [-2.005, 3.88, 13.755], [1.997, 3.88, 13.755], [1.999, 7.282, 14.179], [-2.003, 7.282, 14.179], [-0.003, 0.435, 14.289], [-0.003, 6.095, 14.289], [-0.004, 2.978, 15.584], [-0.004, 8.639, 15.584], [-2.006, 4.393, 16.109], [1.996, 4.393, 16.109], [1.998, 6.732, 16.407], [-2.005, 6.732, 16.407], [-0.006, 10.72, 17.379], [-0.006, 5.06, 17.379], [-0.004, 7.384, 17.664], [-0.004, 1.724, 17.664], [-2.008, 3.238, 18.193], [1.994, 3.238, 18.193], [1.994, 6.052, 19.153], [-2.008, 6.052, 19.153], [-0.007, 10.23, 19.664], [-0.007, 4.569, 19.664], [-0.006, 7.899, 19.937], [-0.006, 2.239, 19.937], [-2.01, 3.896, 20.952], [1.992, 3.896, 20.952], [1.994, 7.225, 21.224], [-2.008, 7.225, 21.224], [-0.008, 11.403, 21.736], [-0.008, 5.743, 21.736], [-0.009, 8.561, 22.704], [-0.009, 2.901, 22.704], [-2.012, 4.415, 23.224], [1.99, 4.415, 23.224], [1.992, 6.736, 23.51], [-2.011, 6.736, 23.51]]}, "structure_relaxed_in_r2scan": {"lattice_angstrom": [[4.002, 5.66, 0.0], [-4.002, 5.66, 0.0], [-2.017, 2.751, 41.053]], "species": ["Rh", "Rh", "Si", "Si", "Rh", "Rh", "Rh", "Rh", "Si", "Si", "Rh", "Rh", "Be", "Be", "Te", "Te", "Te", "Te", "Be", "Be", "Be", "Be", "Te", "Te", "Te", "Te", "Be", "Be", "Te", "Te", "Be", "Be", "Te", "Te", "Be", "Be", "Te", "Te", "Be", "Be", "Te", "Te", "Be", "Be", "Te", "Te", "Be", "Be", "Te", "Te", "Be", "Be", "Te", "Te", "Be", "Be", "Be", "Be", "Te", "Te", "Te", "Te", "Be", "Be", "Rh", "Rh", "Si", "Si", "Rh", "Rh", "Rh", "Rh", "Si", "Si", "Rh", "Rh", "Rh", "Rh", "Si", "Si", "Rh", "Rh", "Rh", "Rh", "Si", "Si", "Rh", "Rh", "Rh", "Rh", "Si", "Si", "Rh", "Rh", "Rh", "Rh", "Si", "Si", "Rh", "Rh"], "cartesian_positions_angstrom": [[-1.993, 7.963, -16.56], [2.009, 7.963, -16.56], [-1.993, 4.644, -16.224], [2.009, 4.644, -16.224], [0.008, 6.042, -15.713], [0.008, 0.381, -15.713], [0.006, 8.64, -14.412], [0.006, 2.979, -14.412], [-1.995, 7.422, -14.346], [2.007, 7.422, -14.346], [2.009, 5.19, -13.848], [-1.994, 5.19, -13.848], [0.006, 6.502, -13.51], [0.006, 0.842, -13.51], [0.008, 4.408, -12.232], [0.008, 10.068, -12.232], [2.004, 7.159, -10.085], [-1.998, 7.159, -10.085], [0.003, 5.89, -9.711], [0.003, 0.229, -9.711], [2.003, 8.469, -8.019], [-2.0, 8.469, -8.019], [0.001, 9.886, -7.992], [0.001, 4.226, -7.992], [-2.001, 7.075, -6.004], [2.001, 7.075, -6.004], [-4.002, 5.66, -6.004], [0.0, 5.66, -6.004], [0.0, 9.905, -4.002], [0.0, 4.245, -4.002], [-2.001, 8.49, -4.002], [-2.001, 2.83, -4.002], [-2.001, 7.075, -2.001], [2.001, 7.075, -2.001], [0.0, 0.0, -2.001], [0.0, 5.66, -2.001], [0.0, 9.905, 0.0], [0.0, 4.245, 0.0], [2.001, 2.83, 0.0], [-2.001, 2.83, 0.0], [-2.001, 7.075, 2.001], [2.001, 7.075, 2.001], [-4.002, 5.66, 2.001], [0.0, 5.66, 2.001], [0.0, 9.905, 4.002], [0.0, 4.245, 4.002], [2.001, 2.83, 4.002], [-2.001, 2.83, 4.002], [-2.001, 7.075, 6.004], [2.001, 7.075, 6.004], [-4.002, 5.66, 6.004], [0.0, 5.66, 6.004], [-0.002, 9.89, 7.992], [-0.002, 4.23, 7.992], [-2.003, 8.48, 8.003], [2.0, 8.48, 8.004], [-0.003, 5.859, 9.758], [-0.003, 0.198, 9.758], [-2.004, 7.164, 10.05], [1.998, 7.164, 10.05], [-0.005, 4.642, 12.151], [-0.005, 10.302, 12.151], [-0.006, 8.174, 13.379], [-0.006, 2.514, 13.379], [-2.006, 3.853, 13.73], [1.996, 3.853, 13.73], [1.995, 7.276, 14.231], [-2.007, 7.276, 14.231], [-0.006, 0.396, 14.315], [-0.006, 6.057, 14.315], [-0.006, 3.003, 15.584], [-0.006, 8.663, 15.584], [-2.007, 4.407, 16.105], [1.995, 4.407, 16.105], [1.995, 6.754, 16.446], [-2.007, 6.754, 16.446], [-0.006, 10.727, 17.38], [-0.006, 5.066, 17.38], [-0.006, 7.404, 17.687], [-0.006, 1.744, 17.687], [-2.008, 3.241, 18.206], [1.994, 3.241, 18.206], [1.994, 6.056, 19.186], [-2.008, 6.056, 19.186], [-0.007, 10.234, 19.666], [-0.007, 4.573, 19.666], [-0.007, 7.895, 19.989], [-0.007, 2.235, 19.989], [-2.008, 3.903, 20.941], [1.994, 3.903, 20.941], [1.994, 7.226, 21.263], [-2.009, 7.226, 21.263], [-0.008, 11.403, 21.744], [-0.008, 5.743, 21.744], [-0.008, 8.563, 22.731], [-0.008, 2.903, 22.731], [-2.009, 4.399, 23.243], [1.993, 4.399, 23.243], [1.993, 6.734, 23.546], [-2.009, 6.734, 23.546]]}}, {"contact_face": "(001)", "contact_strains_percent": [3.7, 2.1], "area_angstrom2": 68.0, "formula": "Be39Rh60Si30Te39", "electron_barrier_eV": 1.54, "hole_barrier_eV": 0.87, "interface_energy_J_per_m2": 1.18, "k_mesh": [4, 4, 1], "largest_force_eV_per_angstrom": 0.083, "relaxation_settled": true, "thickest_mixed_layer_angstrom": 0.0, "contact_atoms": 90, "contact_atoms_over_3.6_angstrom_from_the_semiconductors": 62, "structure_from_the_learned_potential": {"lattice_angstrom": [[4.002, 5.66, 0.0], [-8.005, 5.66, 0.0], [-0.912, 1.784, 43.805]], "species": ["Rh", "Rh", "Rh", "Si", "Si", "Si", "Rh", "Rh", "Rh", "Rh", "Si", "Si", "Si", "Rh", "Rh", "Rh", "Rh", "Rh", "Be", "Be", "Be", "Te", "Te", "Te", "Te", "Te", "Te", "Be", "Be", "Be", "Be", "Be", "Be", "Te", "Te", "Te", "Te", "Te", "Te", "Be", "Be", "Be", "Te", "Te", "Te", "Be", "Be", "Be", "Te", "Te", "Te", "Be", "Be", "Be", "Te", "Te", "Te", "Be", "Be", "Be", "Te", "Te", "Te", "Be", "Be", "Be", "Te", "Te", "Te", "Be", "Be", "Be", "Te", "Te", "Te", "Be", "Be", "Be", "Te", "Te", "Te", "Be", "Be", "Be", "Be", "Be", "Be", "Te", "Te", "Te", "Te", "Te", "Te", "Be", "Be", "Be", "Rh", "Rh", "Rh", "Rh", "Rh", "Si", "Si", "Rh", "Si", "Rh", "Rh", "Rh", "Si", "Si", "Si", "Rh", "Rh", "Rh", "Rh", "Rh", "Rh", "Si", "Si", "Si", "Rh", "Rh", "Rh", "Rh", "Rh", "Rh", "Si", "Si", "Si", "Rh", "Rh", "Rh", "Rh", "Rh", "Rh", "Si", "Si", "Si", "Rh", "Rh", "Rh", "Rh", "Rh", "Rh", "Si", "Si", "Si", "Rh", "Rh", "Rh", "Rh", "Rh", "Rh", "Si", "Si", "Si", "Rh", "Rh", "Rh", "Rh", "Rh", "Rh", "Si", "Si", "Si", "Rh", "Rh", "Rh"], "cartesian_positions_angstrom": [[-2.687, 6.173, -16.204], [-4.075, 9.979, -16.018], [-1.462, 2.292, -15.959], [1.806, 5.622, -15.635], [-3.403, 3.707, -15.573], [-4.632, 7.658, -15.558], [-0.363, 4.857, -15.338], [-1.573, 8.644, -15.286], [-6.789, 6.898, -15.222], [-4.568, 5.522, -14.152], [-2.787, 10.407, -14.133], [-1.942, 6.459, -14.054], [-0.254, 2.702, -14.018], [0.348, 7.135, -13.872], [1.825, 3.687, -13.828], [3.067, 6.168, -13.727], [-2.178, 4.015, -13.502], [-3.558, 8.143, -13.469], [-5.688, 7.228, -13.058], [-1.46, 8.033, -12.376], [-2.026, 2.023, -12.355], [0.069, 5.016, -12.309], [-4.393, 10.034, -11.911], [-4.151, 4.319, -11.88], [-6.048, 7.057, -10.184], [-2.009, 7.084, -10.051], [2.036, 7.146, -9.946], [-4.031, 5.728, -9.906], [0.022, 5.798, -9.838], [-4.01, 11.376, -9.802], [-6.011, 8.432, -8.081], [-1.984, 8.484, -8.014], [-2.001, 2.892, -7.957], [0.026, 4.234, -8.012], [-4.009, 4.257, -7.978], [-4.008, 9.847, -7.964], [-2.001, 7.075, -6.004], [-6.004, 7.075, -6.004], [-2.001, 1.415, -6.004], [-4.002, 5.66, -6.004], [-8.005, 5.66, -6.004], [0.0, 5.66, -6.004], [-4.002, 4.245, -4.002], [-4.002, 9.905, -4.002], [0.0, 4.245, -4.002], [-2.001, 8.49, -4.002], [-6.004, 8.49, -4.002], [-2.001, 2.83, -4.002], [-2.001, 7.075, -2.001], [-6.004, 7.075, -2.001], [-2.001, 1.415, -2.001], [-4.002, 5.66, -2.001], [-8.005, 5.66, -2.001], [0.0, 5.66, -2.001], [-4.002, 4.245, 0.0], [-4.002, 9.905, 0.0], [0.0, 4.245, 0.0], [-2.001, 8.49, 0.0], [-6.004, 8.49, 0.0], [-2.001, 2.83, 0.0], [-2.001, 7.075, 2.001], [-6.004, 7.075, 2.001], [-2.001, 1.415, 2.001], [-4.002, 5.66, 2.001], [-8.005, 5.66, 2.001], [0.0, 5.66, 2.001], [-4.002, 4.245, 4.002], [-4.002, 9.905, 4.002], [0.0, 4.245, 4.002], [-2.001, 8.49, 4.002], [-6.004, 8.49, 4.002], [-2.001, 2.83, 4.002], [-2.001, 7.075, 6.004], [-6.004, 7.075, 6.004], [-2.001, 1.415, 6.004], [-4.002, 5.66, 6.004], [-8.005, 5.66, 6.004], [0.0, 5.66, 6.004], [-4.004, 9.865, 7.96], [-4.022, 4.231, 7.988], [0.026, 4.25, 8.017], [-2.004, 8.481, 7.989], [-1.988, 2.859, 8.005], [-6.015, 8.46, 8.057], [-3.95, 11.406, 9.786], [0.022, 5.765, 9.898], [-4.12, 5.692, 9.93], [-2.06, 7.014, 9.971], [2.072, 7.139, 10.041], [-6.037, 7.152, 10.163], [-4.302, 4.169, 11.858], [-4.004, 10.028, 11.974], [-0.145, 4.916, 12.258], [-1.69, 7.827, 12.268], [-1.225, 2.235, 12.362], [-6.698, 6.98, 13.042], [-2.226, 4.019, 13.439], [-3.417, 8.068, 13.677], [3.172, 6.132, 13.734], [-6.107, 4.913, 13.762], [0.303, 3.035, 14.052], [-3.917, 5.774, 14.05], [1.141, 7.463, 14.12], [-1.027, 6.626, 14.12], [-5.516, 9.411, 14.152], [-5.484, 7.26, 15.219], [-4.093, 3.577, 15.311], [1.127, 5.357, 15.39], [-1.08, 4.592, 15.608], [-2.232, 8.468, 15.62], [0.402, 0.855, 15.666], [-4.272, 9.831, 16.044], [-1.642, 2.227, 16.069], [-3.012, 6.092, 16.14], [-5.791, 5.065, 16.969], [0.9, 3.109, 17.001], [-0.47, 6.992, 16.995], [-3.705, 3.675, 17.616], [-5.046, 7.441, 17.581], [1.611, 5.552, 17.635], [-2.837, 8.25, 17.884], [-0.169, 0.658, 17.909], [-1.477, 4.448, 17.883], [-3.774, 5.775, 18.846], [-5.108, 9.545, 18.839], [-2.434, 1.995, 18.846], [-2.863, 10.338, 19.093], [-0.202, 2.778, 19.104], [-1.543, 6.562, 19.095], [-0.799, 8.939, 19.687], [-6.132, 7.065, 19.679], [0.53, 5.171, 19.701], [-3.509, 7.991, 20.595], [3.158, 6.097, 20.631], [-2.173, 4.209, 20.619], [-4.218, 5.612, 21.155], [2.439, 3.724, 21.14], [1.101, 7.491, 21.149], [-6.431, 4.832, 21.383], [0.234, 2.938, 21.394], [-1.111, 6.708, 21.393], [-4.198, 3.495, 22.441], [-5.512, 7.278, 22.441], [1.129, 5.381, 22.448], [-2.41, 8.379, 22.655], [0.282, 0.837, 22.695], [-1.074, 4.597, 22.7], [-3.118, 5.982, 23.228], [-4.461, 9.797, 23.206], [-1.787, 2.223, 23.218], [-5.832, 5.049, 24.14], [0.841, 3.154, 24.151], [-0.485, 6.93, 24.148], [-3.746, 3.644, 24.729], [-5.103, 7.424, 24.746], [1.581, 5.558, 24.733], [-2.877, 8.216, 24.946], [-0.185, 0.678, 25.002], [-1.514, 4.428, 25.019], [-3.821, 5.724, 25.962], [-5.152, 9.552, 25.944], [-2.441, 2.005, 25.949], [-2.912, 10.316, 26.216], [-0.216, 2.78, 26.256], [-1.61, 6.536, 26.182], [-0.853, 8.886, 26.83], [-6.178, 7.043, 26.857], [0.504, 5.198, 26.844]]}, "structure_relaxed_in_r2scan": {"lattice_angstrom": [[4.002, 5.66, 0.0], [-8.005, 5.66, 0.0], [-0.904, 1.778, 43.839]], "species": ["Rh", "Rh", "Rh", "Si", "Si", "Si", "Rh", "Rh", "Rh", "Rh", "Si", "Si", "Si", "Rh", "Rh", "Rh", "Rh", "Rh", "Be", "Be", "Be", "Te", "Te", "Te", "Te", "Te", "Te", "Be", "Be", "Be", "Be", "Be", "Be", "Te", "Te", "Te", "Te", "Te", "Te", "Be", "Be", "Be", "Te", "Te", "Te", "Be", "Be", "Be", "Te", "Te", "Te", "Be", "Be", "Be", "Te", "Te", "Te", "Be", "Be", "Be", "Te", "Te", "Te", "Be", "Be", "Be", "Te", "Te", "Te", "Be", "Be", "Be", "Te", "Te", "Te", "Be", "Be", "Be", "Te", "Te", "Te", "Be", "Be", "Be", "Be", "Be", "Be", "Te", "Te", "Te", "Te", "Te", "Te", "Be", "Be", "Be", "Rh", "Rh", "Rh", "Rh", "Rh", "Si", "Si", "Rh", "Si", "Rh", "Rh", "Rh", "Si", "Si", "Si", "Rh", "Rh", "Rh", "Rh", "Rh", "Rh", "Si", "Si", "Si", "Rh", "Rh", "Rh", "Rh", "Rh", "Rh", "Si", "Si", "Si", "Rh", "Rh", "Rh", "Rh", "Rh", "Rh", "Si", "Si", "Si", "Rh", "Rh", "Rh", "Rh", "Rh", "Rh", "Si", "Si", "Si", "Rh", "Rh", "Rh", "Rh", "Rh", "Rh", "Si", "Si", "Si", "Rh", "Rh", "Rh", "Rh", "Rh", "Rh", "Si", "Si", "Si", "Rh", "Rh", "Rh"], "cartesian_positions_angstrom": [[-2.723, 6.202, -16.183], [-4.097, 9.995, -16.026], [-1.449, 2.283, -16.007], [1.775, 5.633, -15.654], [-3.384, 3.709, -15.556], [-4.703, 7.655, -15.591], [-0.4, 4.842, -15.34], [-1.571, 8.681, -15.322], [-6.844, 6.863, -15.232], [-4.593, 5.518, -14.158], [-2.8, 10.403, -14.142], [-1.908, 6.507, -14.072], [-0.29, 2.684, -14.016], [0.373, 7.169, -13.928], [1.822, 3.644, -13.854], [3.043, 6.136, -13.709], [-2.181, 4.066, -13.464], [-3.552, 8.149, -13.531], [-5.674, 7.22, -13.067], [-1.489, 8.025, -12.34], [-2.03, 2.032, -12.357], [0.088, 5.03, -12.339], [-4.371, 9.993, -11.893], [-4.191, 4.335, -11.886], [-6.024, 7.067, -10.12], [-1.982, 7.063, -10.015], [2.035, 7.145, -9.94], [-4.017, 5.719, -9.899], [0.047, 5.775, -9.855], [-3.999, 11.39, -9.811], [-6.003, 8.434, -8.059], [-1.981, 8.485, -8.012], [-1.993, 2.889, -7.963], [0.036, 4.233, -8.006], [-4.0, 4.252, -7.971], [-4.004, 9.858, -7.967], [-2.001, 7.075, -6.004], [-6.004, 7.075, -6.004], [-2.001, 1.415, -6.004], [-4.002, 5.66, -6.004], [-8.005, 5.66, -6.004], [0.0, 5.66, -6.004], [-4.002, 4.245, -4.002], [-4.002, 9.905, -4.002], [0.0, 4.245, -4.002], [-2.001, 8.49, -4.002], [-6.004, 8.49, -4.002], [-2.001, 2.83, -4.002], [-2.001, 7.075, -2.001], [-6.004, 7.075, -2.001], [-2.001, 1.415, -2.001], [-4.002, 5.66, -2.001], [-8.005, 5.66, -2.001], [0.0, 5.66, -2.001], [-4.002, 4.245, 0.0], [-4.002, 9.905, 0.0], [0.0, 4.245, 0.0], [-2.001, 8.49, 0.0], [-6.004, 8.49, 0.0], [-2.001, 2.83, 0.0], [-2.001, 7.075, 2.001], [-6.004, 7.075, 2.001], [-2.001, 1.415, 2.001], [-4.002, 5.66, 2.001], [-8.005, 5.66, 2.001], [0.0, 5.66, 2.001], [-4.002, 4.245, 4.002], [-4.002, 9.905, 4.002], [0.0, 4.245, 4.002], [-2.001, 8.49, 4.002], [-6.004, 8.49, 4.002], [-2.001, 2.83, 4.002], [-2.001, 7.075, 6.004], [-6.004, 7.075, 6.004], [-2.001, 1.415, 6.004], [-4.002, 5.66, 6.004], [-8.005, 5.66, 6.004], [0.0, 5.66, 6.004], [-3.999, 9.874, 7.956], [-4.017, 4.232, 7.98], [0.022, 4.249, 8.006], [-2.003, 8.488, 7.986], [-1.988, 2.856, 8.01], [-6.01, 8.469, 8.036], [-3.928, 11.407, 9.786], [0.027, 5.754, 9.899], [-4.12, 5.709, 9.909], [-2.053, 7.016, 9.948], [2.078, 7.12, 10.024], [-6.028, 7.164, 10.105], [-4.331, 4.194, 11.837], [-4.021, 10.061, 11.938], [-0.188, 4.913, 12.24], [-1.687, 7.81, 12.252], [-1.237, 2.22, 12.377], [-6.712, 6.984, 13.105], [-2.264, 4.023, 13.425], [-3.427, 8.099, 13.636], [3.184, 6.125, 13.741], [-6.107, 4.932, 13.771], [0.285, 3.069, 14.07], [-3.908, 5.796, 14.058], [1.142, 7.468, 14.137], [-1.028, 6.64, 14.12], [-5.516, 9.422, 14.135], [-5.453, 7.291, 15.23], [-4.09, 3.572, 15.314], [1.153, 5.373, 15.404], [-1.066, 4.606, 15.613], [-2.243, 8.431, 15.609], [0.43, 0.872, 15.674], [-4.277, 9.829, 16.032], [-1.647, 2.222, 16.083], [-3.017, 6.045, 16.155], [-5.781, 5.067, 16.926], [0.918, 3.11, 16.983], [-0.466, 7.006, 16.98], [-3.694, 3.674, 17.624], [-5.052, 7.434, 17.604], [1.624, 5.555, 17.657], [-2.816, 8.247, 17.88], [-0.125, 0.675, 17.919], [-1.448, 4.461, 17.893], [-3.794, 5.759, 18.851], [-5.113, 9.533, 18.832], [-2.449, 1.985, 18.848], [-2.848, 10.332, 19.091], [-0.196, 2.782, 19.112], [-1.543, 6.562, 19.101], [-0.812, 8.93, 19.71], [-6.138, 7.065, 19.719], [0.528, 5.163, 19.729], [-3.506, 7.979, 20.595], [3.155, 6.094, 20.626], [-2.17, 4.197, 20.616], [-4.223, 5.611, 21.166], [2.441, 3.727, 21.145], [1.105, 7.492, 21.158], [-6.45, 4.819, 21.411], [0.219, 2.931, 21.429], [-1.122, 6.697, 21.42], [-4.174, 3.506, 22.432], [-5.509, 7.29, 22.433], [1.151, 5.393, 22.444], [-2.4, 8.377, 22.672], [0.272, 0.828, 22.708], [-1.076, 4.598, 22.711], [-3.122, 5.994, 23.254], [-4.458, 9.79, 23.232], [-1.782, 2.225, 23.247], [-5.818, 5.045, 24.132], [0.843, 3.154, 24.144], [-0.494, 6.93, 24.135], [-3.753, 3.65, 24.748], [-5.117, 7.41, 24.759], [1.573, 5.542, 24.755], [-2.876, 8.216, 24.971], [-0.168, 0.677, 25.026], [-1.499, 4.442, 25.036], [-3.851, 5.725, 25.991], [-5.168, 9.526, 25.955], [-2.478, 1.978, 25.943], [-2.912, 10.309, 26.225], [-0.232, 2.77, 26.265], [-1.616, 6.538, 26.2], [-0.864, 8.868, 26.86], [-6.2, 7.055, 26.888], [0.503, 5.179, 26.895]]}}, {"contact_face": "(011)", "contact_strains_percent": [3.7, -4.0], "area_angstrom2": 45.3, "formula": "Be25Rh33Si16Te26", "electron_barrier_eV": 1.95, "hole_barrier_eV": 0.46, "interface_energy_J_per_m2": 1.23, "k_mesh": [6, 4, 1], "largest_force_eV_per_angstrom": 0.114, "relaxation_settled": true, "thickest_mixed_layer_angstrom": 2.0, "contact_atoms": 49, "contact_atoms_over_3.6_angstrom_from_the_semiconductors": 24, "structure_from_the_learned_potential": {"lattice_angstrom": [[0.0, 5.66, 0.0], [-8.005, 0.0, 0.0], [-1.284, 2.26, 40.246]], "species": ["Rh", "Rh", "Rh", "Si", "Si", "Rh", "Si", "Be", "Si", "Be", "Rh", "Rh", "Rh", "Rh", "Te", "Te", "Te", "Te", "Be", "Be", "Be", "Be", "Te", "Te", "Te", "Te", "Be", "Be", "Te", "Te", "Be", "Be", "Te", "Te", "Be", "Be", "Te", "Te", "Be", "Be", "Te", "Te", "Be", "Be", "Te", "Te", "Be", "Be", "Te", "Te", "Be", "Be", "Te", "Te", "Be", "Be", "Be", "Be", "Te", "Te", "Te", "Te", "Rh", "Rh", "Rh", "Rh", "Rh", "Si", "Si", "Be", "Si", "Rh", "Si", "Rh", "Rh", "Rh", "Rh", "Rh", "Rh", "Rh", "Si", "Si", "Si", "Si", "Rh", "Rh", "Rh", "Rh", "Rh", "Rh", "Rh", "Rh", "Si", "Si", "Si", "Si", "Rh", "Rh", "Rh", "Rh"], "cartesian_positions_angstrom": [[-4.896, 0.289, -16.317], [-0.861, 3.703, -16.204], [-3.432, 2.628, -15.669], [-6.921, 4.76, -15.556], [-2.847, 4.951, -15.518], [-7.409, 1.417, -15.421], [-1.486, 1.882, -14.593], [-4.849, 4.09, -14.577], [-5.297, 1.836, -14.504], [-0.653, 5.403, -14.209], [-3.361, 0.712, -13.699], [-2.097, 3.824, -13.519], [-6.179, 5.476, -13.463], [-5.839, 2.794, -12.5], [-7.998, 4.248, -12.0], [-4.042, 4.537, -11.919], [-2.0, 1.497, -10.106], [-6.011, 1.47, -10.1], [-0.052, 5.744, -9.949], [-3.965, 0.164, -9.773], [-1.983, 2.793, -8.044], [-6.015, 2.848, -8.029], [-0.001, 4.254, -8.008], [-3.995, 4.227, -7.97], [-6.004, 1.415, -6.004], [-2.001, 1.415, -6.004], [-4.002, 0.0, -6.004], [0.0, 0.0, -6.004], [-4.002, 4.245, -4.002], [0.0, 4.245, -4.002], [-2.001, 2.83, -4.002], [-6.004, 2.83, -4.002], [-2.001, 1.415, -2.001], [-6.004, 1.415, -2.001], [0.0, 0.0, -2.001], [-4.002, 0.0, -2.001], [0.0, 4.245, 0.0], [-4.002, 4.245, 0.0], [-6.004, 2.83, 0.0], [-2.001, 2.83, 0.0], [-6.004, 1.415, 2.001], [-2.001, 1.415, 2.001], [-4.002, 0.0, 2.001], [0.0, 0.0, 2.001], [-4.002, 4.245, 4.002], [0.0, 4.245, 4.002], [-2.001, 2.83, 4.002], [-6.004, 2.83, 4.002], [-2.001, 1.415, 6.004], [-6.004, 1.415, 6.004], [0.0, 0.0, 6.004], [-4.002, 0.0, 6.004], [-8.001, 4.229, 7.972], [-4.01, 4.242, 7.984], [-2.012, 2.801, 8.037], [-5.999, 2.814, 8.067], [-0.022, 0.15, 9.801], [-3.985, 5.76, 9.89], [-1.999, 1.474, 10.097], [-6.01, 1.458, 10.194], [-3.9, 4.157, 11.793], [-0.034, 4.285, 11.809], [-6.076, 2.817, 12.624], [-2.048, 5.184, 13.356], [-1.09, 2.569, 13.521], [-4.767, 5.707, 13.648], [-7.335, 4.859, 14.186], [-7.052, 1.509, 14.321], [-2.992, 1.419, 14.419], [-3.423, 3.739, 14.512], [-1.261, 4.157, 15.42], [-5.01, 2.138, 15.396], [-5.439, 4.388, 15.452], [-0.998, 0.862, 15.587], [-3.499, 5.511, 16.306], [-7.454, 3.012, 16.428], [-2.632, 2.754, 16.764], [-6.64, 0.206, 16.857], [-5.05, 3.706, 17.738], [-1.059, 4.83, 17.76], [-0.8, 1.53, 17.878], [-4.802, 1.38, 17.782], [-3.072, 4.208, 18.871], [-7.074, 4.341, 18.887], [-2.84, 0.883, 18.934], [-6.797, 2.006, 18.993], [-5.245, 5.511, 19.866], [-1.245, 3.011, 19.856], [-4.402, 2.732, 20.312], [-0.396, 0.174, 20.315], [-6.851, 3.672, 21.229], [-2.799, 4.878, 21.207], [-2.581, 1.532, 21.276], [-6.584, 1.342, 21.32], [-4.864, 4.211, 22.28], [-0.878, 4.336, 22.406], [-4.588, 0.902, 22.408], [-0.613, 1.993, 22.42], [-7.051, 5.515, 23.349], [-3.0, 3.047, 23.291]]}, "structure_relaxed_in_r2scan": {"lattice_angstrom": [[0.0, 5.66, 0.0], [-8.005, 0.0, 0.0], [-1.298, 2.247, 40.262]], "species": ["Rh", "Rh", "Rh", "Si", "Si", "Rh", "Si", "Be", "Si", "Be", "Rh", "Rh", "Rh", "Rh", "Te", "Te", "Te", "Te", "Be", "Be", "Be", "Be", "Te", "Te", "Te", "Te", "Be", "Be", "Te", "Te", "Be", "Be", "Te", "Te", "Be", "Be", "Te", "Te", "Be", "Be", "Te", "Te", "Be", "Be", "Te", "Te", "Be", "Be", "Te", "Te", "Be", "Be", "Te", "Te", "Be", "Be", "Be", "Be", "Te", "Te", "Te", "Te", "Rh", "Rh", "Rh", "Rh", "Rh", "Si", "Si", "Be", "Si", "Rh", "Si", "Rh", "Rh", "Rh", "Rh", "Rh", "Rh", "Rh", "Si", "Si", "Si", "Si", "Rh", "Rh", "Rh", "Rh", "Rh", "Rh", "Rh", "Rh", "Si", "Si", "Si", "Si", "Rh", "Rh", "Rh", "Rh"], "cartesian_positions_angstrom": [[-4.898, 0.363, -16.437], [-0.848, 3.697, -16.203], [-3.436, 2.641, -15.659], [-6.891, 4.761, -15.51], [-2.86, 4.954, -15.562], [-7.406, 1.392, -15.419], [-1.497, 1.867, -14.574], [-4.765, 4.166, -14.494], [-5.314, 1.86, -14.512], [-0.693, 5.391, -14.264], [-3.414, 0.66, -13.759], [-2.104, 3.818, -13.528], [-6.194, 5.504, -13.384], [-5.85, 2.815, -12.47], [-8.016, 4.208, -12.005], [-4.022, 4.548, -11.916], [-1.982, 1.487, -10.077], [-6.02, 1.446, -10.091], [-0.049, 5.708, -9.95], [-3.964, 0.165, -9.78], [-1.979, 2.791, -8.027], [-6.018, 2.845, -8.026], [-0.001, 4.248, -7.999], [-3.998, 4.228, -7.977], [-6.004, 1.415, -6.004], [-2.001, 1.415, -6.004], [-4.002, 0.0, -6.004], [0.0, 0.0, -6.004], [-4.002, 4.245, -4.002], [0.0, 4.245, -4.002], [-2.001, 2.83, -4.002], [-6.004, 2.83, -4.002], [-2.001, 1.415, -2.001], [-6.004, 1.415, -2.001], [0.0, 0.0, -2.001], [-4.002, 0.0, -2.001], [0.0, 4.245, 0.0], [-4.002, 4.245, 0.0], [-6.004, 2.83, 0.0], [-2.001, 2.83, 0.0], [-6.004, 1.415, 2.001], [-2.001, 1.415, 2.001], [-4.002, 0.0, 2.001], [0.0, 0.0, 2.001], [-4.002, 4.245, 4.002], [0.0, 4.245, 4.002], [-2.001, 2.83, 4.002], [-6.004, 2.83, 4.002], [-2.001, 1.415, 6.004], [-6.004, 1.415, 6.004], [0.0, 0.0, 6.004], [-4.002, 0.0, 6.004], [-7.997, 4.234, 7.969], [-4.006, 4.248, 7.985], [-2.006, 2.808, 8.033], [-5.996, 2.818, 8.054], [-0.021, 0.127, 9.81], [-3.978, 5.735, 9.922], [-1.992, 1.464, 10.08], [-6.012, 1.443, 10.164], [-3.928, 4.119, 11.805], [-0.022, 4.286, 11.799], [-6.121, 2.763, 12.582], [-2.075, 5.157, 13.359], [-1.127, 2.55, 13.465], [-4.765, 5.736, 13.623], [-7.345, 4.83, 14.178], [-7.037, 1.489, 14.302], [-2.989, 1.416, 14.423], [-3.424, 3.727, 14.506], [-1.265, 4.139, 15.401], [-4.998, 2.141, 15.418], [-5.424, 4.406, 15.423], [-0.986, 0.889, 15.557], [-3.474, 5.504, 16.314], [-7.45, 3.002, 16.421], [-2.636, 2.763, 16.789], [-6.63, 0.196, 16.845], [-5.058, 3.736, 17.728], [-1.057, 4.813, 17.735], [-0.8, 1.53, 17.867], [-4.791, 1.383, 17.781], [-3.061, 4.199, 18.876], [-7.067, 4.351, 18.87], [-2.83, 0.892, 18.948], [-6.79, 1.99, 18.988], [-5.246, 5.551, 19.866], [-1.233, 2.986, 19.856], [-4.418, 2.745, 20.306], [-0.408, 0.165, 20.308], [-6.872, 3.72, 21.219], [-2.808, 4.847, 21.218], [-2.586, 1.531, 21.284], [-6.598, 1.356, 21.334], [-4.868, 4.211, 22.291], [-0.88, 4.336, 22.427], [-4.577, 0.911, 22.41], [-0.617, 1.978, 22.443], [-7.07, 5.542, 23.384], [-3.0, 3.041, 23.317]]}}], "notes_on_the_results": {"notes": ["in 1 of its 3 cells the two crystals have mixed, so the interface isn't abrupt: the barrier there is that of the mixed layer found, and not of the contact's own crystal and face, and the interface energy includes the heat of that reaction, as far as this thin cell and short search let it go", "the search could add or remove atoms at the chemical potentials given, as if from a reservoir, and the interface energy includes what that gained; had the two crystals been their only source, with pure elements left over, the same cells would give 1.13 J/m², or less if those elements reacted in turn"]}, "run_times": ["structure search with the learned potential PET-MAD, 3 runs (100 to 168 atoms): 433 to 585 s each on 16 vCPUs (Intel Xeon).", "r²SCAN relaxation in our DFT code, 3 runs (100 to 168 atoms): 186 to 309 s each on 16 vCPUs (Intel Xeon).", "r²SCAN single point in our DFT code (100 atoms): 264 s on 16 vCPUs (AMD EPYC).", "r²SCAN single point in our DFT code, 2 runs (100 to 168 atoms): 202 to 255 s each on 16 vCPUs (AMD EPYC)."]}